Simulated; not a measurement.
{"formula": "Y0.125Gd0.875TiO3", "space_group": "Pnma", "property": "random alloy", "of": {"alloy": "Y1-xGdxTiO3", "x": 0.875}, "method": {"name": "r²SCAN+U (U = 1.4 eV on Ti) on a special quasirandom cell of 80 atoms, at 0 K and without the entropy of mixing; the gap is HSE06's without spin–orbit coupling, from that cell's highest filled level to its lowest empty one", "program": "The DFT code, and icet 4.0 for the arrangement", "known_error": "In our tests on seven magnetic oxides of Ti or V, HSE06's gap was 0.9 to 2.2 eV wider than the measured one."}, "notes": ["The gap is that of one small arrangement, whose outermost levels may lie on a few atoms, so it can differ in a larger cell.", "In our tests two codes' mixing energies differed by up to 1.3 meV per atom, which here would be 0.06 eV in the interaction parameter.", "HSE06 can hold up the moments of an open d shell, and open a false gap in a compound that is really a metal, or make a real gap far too wide.", "r²SCAN+U can choose the wrong magnetic order for an end member, or give one to a crystal that really has none.", "The cell holds only 2 Y atoms, so it is a rough stand-in for a random alloy.", "The distances are means over each shared site's 8 nearest atoms."], "caution": "Some of these results are doubtful; see the notes after them.", "values": {"band_gap_eV": 2.08, "mixing_energy_meV_per_atom": 0.3, "interaction_parameter_eV_per_shared_site": 0.012, "formation_energy_eV_per_atom": -3.554, "net_spin_moment_μB_per_atom": 1.02, "mean_sizes_of_spin_moments_in_atomic_spheres_μB": {"Gd": 6.82, "Ti": 0.67}, "density_g_per_cm3": 6.87, "volume_Å3_per_atom": 11.83, "volume_above_vegards_law_percent": 0.0, "mean_nearest_neighbour_distances_Å": {"Y–O": 2.44, "Gd–O": 2.47}}, "structure": {"cell": {"a": 5.746, "b": 7.65, "c": 5.382}, "sites": [[{"Y": 0.125, "Gd": 0.875}, "4c", 0.0736, 0.25, 0.4776], ["Ti", "4a", 0, 0, 0], ["O", "4c", 0.4631, 0.25, 0.6169], ["O", "8d", 0.1918, 0.5555, 0.6928]], "relaxed_in": "r²SCAN+U", "starting_structure": "one between the relaxed YTiO3 and GdTiO3, both begun in the structure of YTiO3, which is a measured one from the Crystallography Open Database"}, "ground_state": {"method": "r²SCAN+U", "program": "dft", "energy_above_hull_meV_per_atom": 0}, "notes_on_the_results": {"notes": ["The cell's spins were started in the ferrimagnetic order that was found for GdTiO3, but any on Y as they lie in YTiO3, with its ions' orbitals filled as in the end members. No other start was tried, so a lower state may exist, and a real alloy's spins may be disordered. The mixing energy is taken from each end member's own lowest state, which for YTiO3 is ferromagnetic.", "Of its spins, 16 of the 16 on Ti ended against the net moment, and none had turned over.", "A U can give moments to a compound with one d electron that really has none, as it does the metal SrVO₃, and VO₂, whose ions really pair. An end member here has similarly small moments, so the alloy's values may share that doubt.", "The structure is the supercell's average, in YTiO3's symmetry, and the atoms lie up to 0.03 Å from its sites. A learned potential took the relaxation's first steps, and DFT finished it.", "The formation energy is relative to ferromagnetic hcp Gd, hcp Y (ferromagnetic in r²SCAN, unlike the real metal; the moments lower that metal by about 40 meV per Y atom), Ti's fitted energy and O₂'s fitted energy."]}, "run_times": {"this_property": ["r²SCAN+U single point, 13 runs (spin-polarised): from 8 s (20 atoms, 36 k-points) to 36 s (20 atoms, 180 k-points) on 16 vCPUs, summing to 4.3 min.", "r²SCAN+U single point, 18 runs: from 7 s (20 atoms, 24 k-points, spin-polarised, light settings) to 7.1 min (40 atoms, 100 k-points, spin-polarised) on 4 vCPUs, summing to 15 min.", "r²SCAN+U search for the lowest filling of the orbitals, 4 runs (20 atoms, 18 k-points, spin-polarised, light settings): 13 s to 2.2 min each on 4 vCPUs, summing to 4.0 min.", "r²SCAN+U relaxation (20 atoms, 90 k-points, spin-polarised, 8 steps): 5 s on one H100 GPU.", "r²SCAN+U single point with band energies, 2 runs (20 atoms, 200 k-points, spin-polarised): 33 s (bands at 15 k-points) and 73 s (bands at 72 k-points) on 4 vCPUs.", "r²SCAN+U single point with band energies (20 atoms, 200 k-points, bands at 10 k-points, spin-polarised): 16 s on 16 vCPUs (Intel Xeon).", "The learned potential PET-OMat, first guess at the structure, which DFT may not use (20 atoms): 11 s on 4 vCPUs (AMD EPYC).", "r²SCAN+U single point, 26 runs (20 atoms, spin-polarised): from 13 s to 34 s (both of those: 36 k-points, light settings) on 4 vCPUs, summing to 9.7 min.", "r²SCAN+U single point, 20 runs (spin-polarised): from 9 s (20 atoms, 36 k-points, light settings) to 5.9 min (80 atoms, 48 k-points) on 16 vCPUs (AMD EPYC), summing to 10 min.", "r²SCAN+U relaxation, 3 runs (spin-polarised): from 14 s (20 atoms, 36 k-points, 6 steps) to 8.8 min (80 atoms, 3×3×3 k-mesh, 6 steps) on 16 vCPUs (AMD EPYC), summing to 9.5 min.", "r²SCAN+U single point with band energies, 5 runs (spin-polarised): from 14 s (20 atoms, 180 k-points, bands at 10 k-points) to 8.1 min (80 atoms, 48 k-points, bands at 36 k-points) on 16 vCPUs (AMD EPYC), summing to 16 min.", "The learned potential PET-OMat, relaxations of the shaken end members, with the choice of their supercell (80 atoms): 48 s on 4 vCPUs (AMD EPYC).", "icet and the learned potential PET-OMat, search for a special quasirandom structure, and its relaxation to start DFT from (80 atoms): 39 s on 4 vCPUs (AMD EPYC).", "HSE06 single point with band energies (80 atoms, 8 k-points, bands at 1 k-point, spin-polarised): 6.5 min on 32 vCPUs (Intel Xeon).", "Together these used 16 vCPU-hours and 5 s of an H100.", "Its runs, timed or not, include those on its pure end members."]}}